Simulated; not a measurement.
{"formula": "K2Ca(SO4)2", "space_group": "R-3m", "property": "effective masses", "method": {"name": "r²SCAN without spin–orbit coupling or phonons, as the bare bands' conductivity masses, averaged over each edge's carriers at 300 K", "program": "The DFT code and BoltzTraP2 26.3.1", "known_error": "We have no test on bands as narrow as its holes', whose masses depend strongly on the functional, and whose real carriers often hop as small polarons, while in our tests the electrons' masses of 12 semiconductors were 8% off HSE06's."}, "notes": ["A carrier's mass is the harmonic mean over directions.", "The distance to the next band is the least at one k-point, among the states within 0.1 eV of the edge.", "The remaining notes are on the crystal's structure and ground state.", "The gap in r²SCAN is typically 20 to 30% too narrow, by our tests."], "structure": {"cell": {"a": 5.382, "c": 20.473}, "sites": [["K", "6c", 0, 0, 0.199], ["Ca", "3a", 0, 0, 0], ["S", "6c", 0, 0, 0.3971], ["O", "6c", 0, 0, 0.3254], ["O", "18h", 0.1505, 0.8495, 0.5786]], "relaxed_in": "r²SCAN", "starting_structure": "a calculated one, made by putting other elements into a structure from the Materials Project or the Crystallography Open Database and relaxing it with the learned potential PET-OMat"}, "values": {"electron_mass_mₑ": 0.73, "electron_masses_by_direction_mₑ": {"in the ab plane": 0.7, "along c": 0.82}, "electron_density_of_states_mass_mₑ": 0.7, "effective_density_of_conduction_states_at_300_K_per_cm3": 1.5e+19, "conduction_bottom_at": "Γ", "distance_to_the_next_conduction_band_eV": 0.35, "hole_mass_mₑ": 7.1, "hole_masses_by_direction_mₑ": {"in the ab plane": 5.0, "along c": 43}, "hole_density_of_states_mass_mₑ": 7.7, "effective_density_of_valence_states_at_300_K_per_cm3": 5.4e+20, "valence_top_at": "Γ", "distance_to_the_next_valence_band_eV": 0.0}, "ground_state": {"method": "r²SCAN", "program": "dft", "energy_above_hull_meV_per_atom": 4, "magnetic_order": "none"}, "run_times": {"this_property": ["r²SCAN single point with band energies, 2 runs (13 atoms, 108 k-points): 11 s (bands at 40 k-points) and 15 s (bands at 79 k-points) on 4 vCPUs (Intel Xeon).", "r²SCAN single point with band energies, 3 runs (13 atoms, 108 k-points): from 5 s to 9 s (both of those: bands at 320 k-points) on 16 vCPUs, summing to 23 s.", "BoltzTraP2, band interpolation and Boltzmann transport (13 atoms, 8 bands, 274 irreducible k-points): 7 s on 4 vCPUs (AMD EPYC).", "Together these used 8.3 vCPU-minutes."]}}